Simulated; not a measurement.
{"step": "MoO2Br2* → MoOBr2* + O*", "covered_by": "Al*, 16 in the cell, or 14.3 a nm²", "face": "Mo(110)", "about": "Part of a network of reactions for the thermal atomic layer deposition of Mo on itself. The slab was cut from the crystal at rev-vdW-DF2's lattice (a = 3.149 Å), and is 6.7 Å thick, with its lowest 50% of atoms held. In rev-vdW-DF2's tests of this slab with Cl, CO and an adatom, a finer k-mesh than the energies' moved an energy of adsorption by up to 0.03 eV (1.5%), a wider cell (where the site was the same) by 0.02 eV (0.8%), and more held layers by 0.02 eV (0.9%), where the percentages are of those energies' mean size. ", "method": "Plane-wave PAW DFT in our DFT code. rev-vdW-DF2 made the structures and vibrations, from starts that learned potentials proposed, and r²SCAN+rVV10, optB88-vdW and RPBE are single points on those structures. optB88-vdW is close kin to rev-vdW-DF2, so their agreement shows little. RPBE has no dispersion, so it binds large fragments too weakly, to the slab and to each other. A star marks what is adsorbed. Energies are electronic, with no zero-point energy unless they say so. PET-MAD ran with D3 dispersion. The slab is Mo64, with its lowest 32 atoms held, in a cell of 1.12 nm² by 25 Å, with a dipole correction. Its k-mesh is 2×2 shifted for structures and 3×3 for energies, which are extrapolated from a Gaussian smearing of 0.2 eV. Each energy had a search for lower electronic states. rev-vdW-DF2's also tested for a magnet, and the other methods have spin only where it found one. In a bond or a structure the slab's atoms are marked (s) and the layer's (l), and z is from the slab's highest atom under the layer alone. Atoms count as bonded within 1.22 times the sum of their covalent radii plus 0.1 Å, and hollows of different stacking aren't told apart. Wavenumbers are with the slab held still, so by the reduced mass the stretch of a bond to one of its atoms is too low, by up to about half where that atom is much the lighter. The layer is held still too, so the stretch of a heavy atom's bond to one of its light atoms can be several times too low. The layer serves as the surface. Its atoms stay near their places in the lowest arrangement found in which all touch the slab, and none of the slab's moves by over about 1.8 Å. Each energy is taken against that layer alone. Whatever the equation names is added to the whole layer. Whether such a layer would form, or last at a process's temperature, isn't tested here. Each reactant and product is at its lowest found, in a cell of its own with the whole layer.", "the_layer_alone_in_rev-vdW-DF2": {"copies_by_their_bonds": {"Al to 3 Mo": 16}, "contacts_of_bonding_length_between_copies": {"Al–Al": 48}}, "search": "The learned potential PET-MAD began 18 scans and 40 guesses with the bonds half made, and refined the lowest. DFT tried 3 of its lowest paths, and a lower one may exist. Moves between sites are taken to be faster than the step.", "known_errors": ["Against 15 barriers of small molecules on Ru, Rh, Ir and NiAl, derived from measurements (three are those of functionals that match molecular beams, one of them RPBE), the mean absolute error was 0.41 eV (46% of the mean size) in rev-vdW-DF2, 0.50 (55%) in r²SCAN+rVV10, 0.35 (39%) in optB88-vdW and 0.16 (18%) in RPBE. On average rev-vdW-DF2 put the 7 from the gas 0.56 eV (77%) too low, the 5 splittings on the surface 0.29 eV (31%) too low and the 3 recombinations 0.28 eV (22%) too high. In rev-vdW-DF2, 29 differences between them of over 0.2 eV (0.87 on average) were 58% off, and 86% had the right sign. So rev-vdW-DF2 missed our pass mark (0.2 eV and 25%, with differences under 50% off and 85% right in sign). RPBE met it. Trends between faces are barely tested. No measured case had a halogen, a precursor or a large ligand, or was on Mo or a silicide.", "In all 26 whole reactions that were checked against tabulated enthalpies (of metal halides, carbonyls and RuO₄), all four methods put the way from the gaseous precursor to the film too far uphill, by a mean 1.6 to 1.9 eV a molecule (47% to 57% of the mean size). Their spread doesn't show this error, and how it's shared among the steps is unknown.", "That check is of clean faces. Among spectators only two values were checked, water's binding among O on Ru and CO's barrier to burning among O on Rh (with 0.44 of a layer, against the measured 0.5), and the mean absolute error was 0.18 eV (20% of the mean size) in rev-vdW-DF2, 0.33 (37%) in r²SCAN+rVV10, 0.18 (21%) in optB88-vdW and 0.27 (30%) in RPBE. These are too few for a pass.", "A lower arrangement may exist. A fragment that is no step's reactant has seldom had such a start.", "Of 161 random states and tops on covered faces, a search twice as long from another seed found one lower by over 0.1 eV for 29 (18%), by 1.12 eV at most, and only a higher one for 25. It found one for 1 of the 2 that had none.", "In 14 random cases with no spin in the narrower cells, VASP's r²SCAN+rVV10 gave the saddles' heights over their two ends within 0.008 eV of this program's on average (1.0% of their mean size), and 0.04 eV at worst."], "outcome": "On the lowest proposed path DFT found no saddle, and its start relaxed straight to the products. The top is no stationary point: DFT relaxed it with its reacting coordinates held where PET-MAD's path was highest, and with springs on any other bond within the adsorbate that was about to part.", "top_above_the_reactants_eV": {"covered": {"rev-vdW-DF2": 0.35, "r²SCAN+rVV10": 0.87, "optB88-vdW": 0.35, "RPBE": 0.37, "range": "0.52 eV, 107% of their mean size (0.52 eV without RPBE)"}, "clean": {"rev-vdW-DF2": 0.36, "r²SCAN+rVV10": 0.34, "optB88-vdW": 0.34, "RPBE": 0.33}}, "top_above_the_free_molecule_eV": {"covered": {"rev-vdW-DF2": -3.39, "r²SCAN+rVV10": -3.99, "optB88-vdW": -3.59, "RPBE": -1.76, "range": "2.23 eV, 70% of their mean size (0.60 eV without RPBE)", "signs": "agree"}, "clean": {"rev-vdW-DF2": -5.08, "r²SCAN+rVV10": -5.71, "optB88-vdW": -5.03, "RPBE": -2.97}}, "rates": {"about": "By transition-state theory, at kT/h over the highest in free energy of the top and the two sides, with no tunnelling, diffusion or count of equivalent paths. Where two fragments meet, a constant is per site, and is to be multiplied by both coverages. The adsorbate's atoms vibrate harmonically on a rigid slab, with imaginary modes and those under 50 cm⁻¹ raised to that, which understates the entropy of what is loosely bound. They leave out the layer's own vibrations and the entropy of its arrangements. The products apart have no energy here, so no rise to them is counted.", "°C": [200, 300, 400], "forward": {"rev-vdW-DF2_zero_point_change_to_the_top_eV": -0.01, "rev-vdW-DF2_prefactor_over_the_top_at_300_°C_per_s": "4.1e+12", "log10_rate_constant_per_s": {"rev-vdW-DF2": [9.0, 9.6, 10.1], "r²SCAN+rVV10": [3.5, 5.1, 6.2], "optB88-vdW": [9.0, 9.7, 10.1], "RPBE": [8.8, 9.5, 9.9], "range": [5.5, 4.6, 3.9], "range_without_RPBE": [5.5, 4.6, 3.9]}}, "from_the_gas": {"about": "Of an ideal gas that is trapped at every collision, and then either leaves or takes this step, on 15 sites a nm².", "collisions_per_site_and_s_at_10_Pa": [4800.0, 4300.0, 4000.0], "log10_chance_per_collision": {"rev-vdW-DF2": [0.0, 0.0, 0.0], "r²SCAN+rVV10": [0.0, 0.0, 0.0], "optB88-vdW": [0.0, 0.0, 0.0], "RPBE": [0.0, 0.0, 0.0], "range": [0.0, 0.0, 0.0], "range_without_RPBE": [0.0, 0.0, 0.0]}}}, "in_rev-vdW-DF2": {"apart": {"MoO2Br2*": "Mo to 4 Al; Br to 1 Al (×2); O to 2 Al (×2)"}, "along_the_path": {"top": {"eV_against_the_top_on_the_structures_mesh": 0.0, "parting_Mo1–O4_Å": 3.07, "bonded": "Mo to 3 Al; Br to 1 Al; O to 3 Al; O to 2 Al"}, "after": {"eV_against_the_top_on_the_structures_mesh": -0.09, "parting_Mo1–O4_Å": 3.34, "bonded": "Mo to 3 Al; O to 3 Al; O to 2 Al"}}, "at_the_top": {"bonds_to_the_slab_Å": {"Mo1–Al(l)": [2.58, 2.6, 2.66], "Br2–Al(l)": [2.97], "O4–Al(l)": [1.86, 1.86, 1.88], "O5–Al(l)": [1.86, 1.87]}, "own_bonds_Å": {"Mo1–Br2": 2.5, "Mo1–Br3": 2.46, "Mo1–O5": 2.0}, "bader_charge_e": -4.16, "bader_charges_e": {"Mo1": 0.1, "Br2": -0.51, "Br3": -0.5, "O4": -1.75, "O5": -1.5}, "work_function_eV": {"the_layer_alone": 4.59, "with_it": 4.89}, "moment_of_the_cell_μB": 0.7, "wavenumbers_cm-1": "5 27 38 49 67 109 159 220 268 292 356 407 431 467 485", "structure_Å": "Mo1 0.00 0.00 4.20; Br2 -2.04 1.29 4.88; Br3 2.07 0.05 5.54; O4 1.28 -2.52 3.00; O5 -1.22 -1.45 3.58; Al(l) -1.01 1.10 2.10; Al(l) -0.06 -1.57 2.13; Al(l) 1.66 0.85 2.31; Al(l) 0.86 -4.15 2.15; Al(l) 2.77 -1.72 2.23; Al(l) -2.67 -1.79 2.43"}}, "doubts": ["Some of these results are doubtful; see the notes after them."], "notes_on_the_results": {"doubts": ["In rev-vdW-DF2 1 of 5 starts of MoO2Br2* didn't stay as they were. The lowest of those became MoOBr2* + O*, 0.04 eV above the given state, which may be short-lived.", "On PET-MAD 20 of 112 starts of MoO2Br2* broke up, so it may split as it lands. Its state is only the lowest that stayed whole.", "On PET-MAD 97 of 112 starts of MoO2Br2* on the clean face broke up, so it may split as it lands. Its state is only the lowest that stayed whole."]}, "run_times": ["a search for a fragment's layers with the learned potential PET-MAD (82 atoms): 610 s on 16 vCPUs (AMD EPYC).", "anneals by molecular dynamics, and relaxations with a learned potential, and not DFT (80 atoms): 119 s on one shared H100.", "relaxations with a learned potential, and not DFT (80 atoms): 1 s on one shared H100.", "rev-vdW-DF2 relaxation of a slab in our DFT code, 3 runs (80 atoms): 33 to 72 s each on 16 vCPUs (AMD EPYC, Intel Xeon).", "rev-vdW-DF2 single point on a slab in our DFT code, with a search for lower electronic states, 4 runs (80 to 85 atoms): 21 to 330 s each on 16 vCPUs (AMD EPYC).", "a search for a fragment's poses with the learned potential PET-MAD (85 atoms): 1,035 s on 16 vCPUs (Intel Xeon).", "a search for a step's saddles with the learned potential PET-MAD (85 atoms): 1,548 s on 16 vCPUs (AMD EPYC).", "rev-vdW-DF2 search for a saddle and its ends in our DFT code, with the learned potential PET-MAD choosing the steps (85 atoms): 4,321 s on 16 vCPUs (Intel Xeon).", "r²SCAN+rVV10 single point on a slab in our DFT code, with a search for lower electronic states, 2 runs (80 to 85 atoms): 193 to 405 s each on 16 vCPUs (AMD EPYC).", "optB88-vdW single point on a slab in our DFT code, with a search for lower electronic states, 2 runs (80 to 85 atoms): 53 to 299 s each on 16 vCPUs (AMD EPYC).", "RPBE single point on a slab in our DFT code, with a search for lower electronic states, 2 runs (80 to 85 atoms): 50 to 312 s each on 16 vCPUs (AMD EPYC, Intel Xeon).", "rev-vdW-DF2 force constants of an adsorbate by finite differences in our DFT code (85 atoms): 1,820 s on 16 vCPUs (Intel Xeon)."]}